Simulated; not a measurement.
{"formula": "HgRuBr6", "space_group": "C2/m", "property": "Bader charges", "method": {"name": "r²SCAN+rVV10, with Bader's analysis of the density", "program": "our DFT code", "known_error": "In our tests on over 100 crystals, our DFT code's and VASP's mean charges of an element differed by 0.01 e in the median, and by about 0.3 e at most, in perchlorates, where our DFT code's match a calculation with all the electrons."}, "notes": ["A Bader charge is not an oxidation state: in a salt it's usually smaller, and in an alloy it also counts how the atoms share the space.", "Our own script averages the atoms' charges, and gives any maximum of the density on a bond between two like atoms of a non-metal or metalloid to those atoms.", "The values leave out spin–orbit coupling.", "The remaining notes are on the crystal's structure and ground state.", "Without a U, the gap in r²SCAN+rVV10 of a compound with moments on an open d shell can be several times too narrow.", "The magnetic orders were compared without spin–orbit coupling, which is strong on Ru, and can change which is lowest.", "r²SCAN+rVV10 can choose the wrong magnetic order, or give one to a crystal that really has none."], "structure": {"cell": {"a": 6.803, "b": 10.929, "c": 6.664, "beta": 110.66}, "sites": [["Hg", "2a", 0, 0, 0], ["Ru", "2d", 0, 0.5, 0.5], ["Br", "4i", 0.2763, 0, 0.7143], ["Br", "8j", 0.2252, 0.3378, 0.7374]], "relaxed_in": "r²SCAN+rVV10", "starting_structure": "a calculated one from the Alexandria database"}, "values": {"mean_charges_e": {"Hg": 0.72, "Ru": 1.09, "Br": -0.3}, "mean_basin_volumes_Å3": {"Hg": 22.2, "Ru": 13.9, "Br": 32.6}}, "ground_state": {"method": "r²SCAN+rVV10", "program": "our DFT code", "energy_above_hull_meV_per_atom": 16, "magnetic_order": "antiferromagnetic"}, "run_times": {"this_property": ["Our DFT code, r²SCAN+rVV10 single point with Bader charges (16 atoms, 90 k-points, spin-polarised): 52 s on 16 vCPUs (Intel Xeon)."]}}